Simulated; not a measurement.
{"formula": "CuSeF", "space_group": "Pmn2_1", "property": "plasma frequency and Fermi velocity", "method": {"name": "r²SCAN", "program": "The DFT code and BoltzTraP2 26.3.1", "known_error": "In our tests on 28 metals, its plasma frequencies missed the measured ones by 13% in the median and were mostly too high, most of all in the magnets Fe and FeSn, at 1.7 and 2.6 times the measured."}, "notes": ["BoltzTraP2 interpolated the bands from 6618 irreducible k-points. The sums over the Fermi surface are at 300 K, without spin–orbit coupling. The plasma frequency is Drude's, unscreened. All electrons are taken to have one mean free path λ, which isn't calculated. Correlations that make electrons heavier are left out."], "structure": {"cell": {"a": 3.547, "b": 5.87, "c": 4.356}, "sites": [["Cu", "2a", 0, 0.1928, 0], ["Se", "2a", 0, 0.5457, 0.2494], ["F", "2a", 0, 0.9585, 0.6832]], "relaxed_in": "r²SCAN", "starting_structure": "a calculated one from the Open Quantum Materials Database"}, "values": {"plasma_frequency_eV": 3.85, "rms_fermi_velocity_1e5_m_per_s": 5.25, "resistivity_times_mean_free_path_1e-16_ohm_m2": 18.6, "lowest_plasma_frequency_eV": 1.38, "highest_plasma_frequency_eV": 4.72, "resistivity_times_mean_free_path_along_best_axis_1e-16_ohm_m2": 13.0, "resistivity_times_mean_free_path_along_worst_axis_1e-16_ohm_m2": 99.5}, "ground_state": {"method": "r²SCAN", "program": "dft", "energy_above_hull_meV_per_atom": 145, "magnetic_order": "none"}, "notes_on_the_results": {"notes": ["The plasma frequency is 4.72 eV along a, 4.51 along c and 1.38 along b, with a root mean square of 3.85. On their own k-mesh, these sums have 0.31 states per eV and atom at the Fermi level.", "The resistivity times λ is 13.0 × 10⁻¹⁶ Ω m² along a, 13.4 along c and 99.5 along b, with a harmonic mean of 18.6.", "The remaining notes are on the crystal's structure and ground state.", "Another structure of this formula, one from Alexandria in space group C2/m, lies 66 meV per atom below the crystal."]}, "run_times": {"this_property": ["r²SCAN single point with band energies, 5 runs (6 atoms, 480 k-points): from 19 s (bands at 150 k-points) to 30 s (bands at 320 k-points) on 4 vCPUs (AMD EPYC), summing to 2.0 min.", "r²SCAN single point with band energies, 8 runs (6 atoms, 480 k-points): from 6 s (bands at 378 k-points) to 22 s (bands at 1,654 k-points) on 16 vCPUs (AMD EPYC), summing to 2.3 min.", "BoltzTraP2, band interpolation and Boltzmann transport, 4 runs (6 atoms, 4 bands): from 6 s (150 irreducible k-points) to 38 s (2,506 irreducible k-points) on 4 vCPUs (Intel Xeon), summing to 56 s.", "BoltzTraP2, band interpolation and Boltzmann transport (6 atoms, 4 bands, 6,618 irreducible k-points): 2.6 min on 32 vCPUs (AMD EPYC).", "Together these used 2.2 vCPU-hours."]}}